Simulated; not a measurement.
{"formula": "Zn3BeSe4", "space_group": "P-43m", "property": "refractive index and optical absorption", "method": {"name": "r²SCAN by independent particles, moved to HSE06's gap, without excitons, local fields, phonons or spin–orbit coupling", "program": "dft", "known_error": "In our tests on 54 crystals with direct gaps over 1.2 eV, it missed the refractive index measured below the gap by 3% on average, while Abbe numbers were about a quarter too high, and absorption near the edge was often only half the measured."}, "notes": ["The onsets share the error of HSE06's gap. In our tests on 150 semiconductors to which it gave 1 to 4 eV, HSE06 missed the measured gap by 0.3 eV on average, and was up to about 1 eV too narrow in ionic ones.", "The remaining notes are on the crystal's structure and ground state.", "The gap in r²SCAN is typically 20 to 30% too narrow, by our tests."], "caution": "Some of these results are doubtful; see the notes after them.", "structure": {"cell": {"a": 5.54}, "sites": [["Zn", "3c", 0, 0.5, 0.5], ["Be", "1a", 0, 0, 0], ["Se", "4e", 0.2367, 0.2367, 0.2367]], "relaxed_in": "r²SCAN", "starting_structure": "a calculated one, made by putting other elements into a structure from the Materials Project or the Crystallography Open Database and relaxing it with the learned potential PET-OMat"}, "values": {"refractive_index_at_long_wavelengths": 2.43, "electronic_permittivity": 5.93, "refractive_index_at_589_nm": 2.56, "abbe_number": 14, "onset_of_direct_absorption_at_1_per_μm_eV": 3.02, "onset_above_band_gap_eV": 0.03, "onset_of_direct_absorption_at_10_per_μm_eV": 4.12, "direct_absorption_at_589_nm_per_μm": 0, "efficiency_of_an_ideal_solar_cell_0.5_μm_thick_by_direct_absorption_percent": 4.3}, "ground_state": {"method": "r²SCAN", "program": "dft", "energy_above_hull_meV_per_atom": 17, "magnetic_order": "none"}, "notes_on_the_results": {"notes": ["Every transition is moved up by 0.51 eV, which makes the least direct gap 2.99 eV, as in HSE06. That is also its band gap.", "The transition across r²SCAN's least direct gap, at Γ, is allowed: its Kane energy 2|p|²/m is 13.53 eV, as a mean over polarisations. That is summed over the 3 transitions within about 0.03 eV of the lowest.", "Up to 10 eV, the mean ε₂, smoothed, has peaks of 17 at 6.4 eV and 8.8 at 7.9 eV.", "Sunlight (AM1.5G) offers 1.9 mA/cm² above the band gap of 2.99 eV, of which a film 500 nm thick on a mirror, with no reflection at its front, absorbs 1.7. With only the radiative loss of a perfect absorber with that gap, a film's efficiency would be 4.3%.", "Spin–orbit coupling, which is left out, narrows the least direct gap by 0.14 eV, and may move the onsets by as much."]}, "run_times": {"this_property": ["HSE06 single point (8 atoms, 54 k-points): 9 s on 16 vCPUs (AMD EPYC).", "r²SCAN single point with independent-particle optics, 2 runs (8 atoms, 5×5×5 k-mesh): 8 s (1 k-point for the optics, 14 empty bands) and 51 s (33 empty bands) on 4 vCPUs (AMD EPYC).", "Together these used 6.3 vCPU-minutes."]}}